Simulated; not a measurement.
{"formula": "BiCdFeO4", "space_group": "Cmcm", "property": "relaxed structure and formation energy", "method": {"name": "r²SCAN+U (U = 2.5 eV on Fe)", "program": "dft", "known_error": "On oxides and halides with a U in our tests, it missed measured formation enthalpies by 0.03 eV per atom and volumes by 1% on average. Its competing phases and elements may have used any of our builds. Put on one zero, their energies agreed within 0.13 meV per atom in nine of ten, but about one magnetic run in fifty ended in another state."}, "notes": ["A learned potential took the relaxation's first steps, and DFT finished it. No distortion of lower symmetry was looked for, except any that an order of spins or orbitals brings, so the crystal may be unstable against one.", "The values with spin–orbit coupling rest on a further run, with no atom moved and the spins started along c. All the others leave it out. In our tests on four compounds of Pb, formation energies lay 0.12 eV per atom below measured enthalpies on average without the coupling, and 0.03 below with it.", "The hull is built from a list of measured and predicted phases of these elements, in the same method. Most of those were relaxed by a learned potential and then loosely by DFT, which in a few left the potential's cell as it was.", "The energies of the metals with a U, and of O₂, F₂ and Cl₂, each have a shift that is fitted to measured formation enthalpies.", "A label such as O1 counts that element's sites, in the structure's order.", "The formation energy is relative to rhombohedral Bi, hcp Cd, Fe's fitted energy and O₂'s fitted energy.", "Our list of phases has no other structure of this formula, so none was compared.", "In our tests on oxides, the gap in r²SCAN with a U missed measured ones by 0.5 eV on average, and was about as often too wide as too narrow.", "With spin–orbit coupling a gap in r²SCAN+U is usually too narrow, so it needn't be nearer the real one than the gap without.", "r²SCAN+U can choose the wrong magnetic order, or give one to a crystal that really has none."], "structure": {"cell": {"a": 6.16, "b": 9.585, "c": 7.005}, "sites": [["Bi", "4a", 0, 0, 0], ["Cd", "4c", 0, 0.3309, 0.25], ["Fe", "4c", 0, 0.6497, 0.25], ["O", "8f", 0, 0.2417, 0.5304], ["O", "8g", 0.2366, 0.5178, 0.25]], "relaxed_in": "r²SCAN+U (U = 2.5 eV on Fe)", "before_relaxation": {"source": "a calculated one from the Alexandria database", "space_group": "Cmcm", "cell": {"a": 6.245, "b": 9.718, "c": 7.056}, "sites": [["Bi", "4a", 0, 0, 0], ["Cd", "4c", 0, 0.3319, 0.25], ["Fe", "4c", 0, 0.6498, 0.25], ["O", "8f", 0, 0.2404, 0.5309], ["O", "8g", 0.2373, 0.5187, 0.25]]}}, "values": {"formation_energy_eV_per_atom": -1.375, "energy_above_hull_meV_per_atom": 107, "band_gap_eV": 2.13, "gap_is_direct": true, "least_direct_gap_eV": 2.13, "density_g_per_cm3": 7.09, "volume_Å3_per_atom": 14.77, "magnetic_order": "antiferromagnetic", "kind_of_order_is_decided_in_this_method": true, "net_moment_μB_per_formula_unit": 0.0, "formation_energy_with_spin_orbit_eV_per_atom": -1.301, "band_gap_with_spin_orbit_eV": 1.87, "dimensions_of_bonding": 3, "is_polar": false, "nearest_neighbours_Å": {"Fe–O": 1.86, "Cd–O": 2.14, "Bi–O": 2.33}, "neighbours": {"Bi": "6 O (2 at 2.33 and 4 at 2.39 Å) [BiO₆ octahedron, angles 85 to 95°]", "Cd": "4 O (2 at 2.14 and 2 at 2.31 Å) [CdO₄, with angles of 78, 108 and 133°]", "Fe": "4 O (2 at 1.86 and 2 at 1.93 Å) [FeO₄ tetrahedron, angles 98 to 112°]", "O1": "1 Fe at 1.86 Å, 1 Cd at 2.14 Å and 1 Bi at 2.33 Å", "O2": "1 Fe at 1.93 Å, 1 Cd at 2.31 Å and 2 Bi at 2.39 Å"}, "shortest_distances_of_other_pairs_Å": {"Cd–Fe": 3.06, "Bi–Bi": 3.5, "Bi–Cd": 3.62, "Bi–Fe": 3.79}, "lowest_mixture_of_other_formulas": [{"formula": "Bi2CdO4", "space_group": "I4_1/amd", "share_of_atoms": 0.5, "formation_energy_eV_per_atom": -1.367, "structure_is_from": "the Materials Project"}, {"formula": "Fe2O3", "space_group": "R-3c", "share_of_atoms": 0.357, "formation_energy_eV_per_atom": -1.703, "structure_is_from": "the Materials Project"}, {"formula": "CdO", "space_group": "Fm-3m", "share_of_atoms": 0.143, "formation_energy_eV_per_atom": -1.331, "structure_is_from": "the Materials Project"}], "energy_above_that_mixture_meV_per_atom": 107}, "notes_on_the_results": {"notes": ["Through its 6 O, Bi shares edges with 2 Bi, and corners with 6 Cd and 6 Fe. Through its 4 O, Cd shares an edge with 1 Fe, and corners with 6 Bi and 2 Fe. Through its 4 O, Fe shares an edge with 1 Cd, and corners with 6 Bi and 2 Cd.", "Occupations of the d shells' natural orbitals, out of 1 for each spin, with U = 2.5 eV on Fe: Fe, majority 1.00 × 2, 0.99 × 3 and minority 0.22 × 2, 0.21, 0.15, 0.10.", "The band gap is direct, at Γ."]}, "run_times": {"relaxation_and_ground_state": ["The learned potential PET-OMat, first guess at the structure, which DFT may not use (14 atoms): 8 s on 4 vCPUs (Intel Xeon).", "r²SCAN+U single point, 8 runs (spin-polarised): from 15 s (14 atoms, 48 k-points, light settings) to 29 s (28 atoms, 24 k-points, light settings) on 4 vCPUs (Intel Xeon), summing to 2.8 min.", "r²SCAN+U single point, 7 runs (spin-polarised): from 6 s (28 atoms, 24 k-points, light settings) to 24 s (14 atoms, 192 k-points) on 16 vCPUs (Intel Xeon), summing to 90 s.", "r²SCAN+U relaxation (14 atoms, 48 k-points, spin-polarised, 5 steps): 15 s on 16 vCPUs (Intel Xeon).", "r²SCAN+U single point (14 atoms, 48 k-points, light settings): 13 s on 4 vCPUs (Intel Xeon).", "r²SCAN+U single point with band energies, 3 runs (14 atoms, 192 k-points, spin-polarised): from 9 s (bands at 10 k-points) to 24 s (bands at 14 k-points) on 16 vCPUs, summing to 56 s.", "r²SCAN+U single point with band energies (14 atoms, 36 k-points, bands at 9 k-points, spin-polarised): 23 s on 4 vCPUs (Intel Xeon).", "r²SCAN+U+SOC single point with band energies, 2 runs (14 atoms, 36 k-points): 14 s (with a search for the band edges over many further k-points) and 20 s (bands at 9 k-points) on 16 vCPUs.", "Together these used 66 vCPU-minutes."]}}